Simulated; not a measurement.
{"property": "capture of carriers at a defect's level", "host": "monoclinic HfO₂", "formula": "HfO2", "space_group": "P2_1/c", "defect": "C on a site of O next to In on a site of Hf", "symbol": "C_O–In_Hf", "level": "(+1/0)", "lies_on": "site 2 of O's 2 kinds (3 Hf at a mean 2.08 Å in the crystal)", "series": ["Capture at the levels of C_O–In_Hf in monoclinic HfO₂", "Capture at the (+1/0) level of C_O in monoclinic HfO₂, alone and with a neighbouring defect", "Capture at the (+1/0) level of In_Hf in monoclinic HfO₂, alone and with a neighbouring defect"], "method": "Every value is calculated by DFT, and not measured, in our plane-wave PAW DFT code. Each is under its method's name: the screened hybrid HSE06; DD-r²SCAN, which is r²SCAN with a share of 1/ε∞ = 0.22 of unscreened exact exchange; the middle-range hybrid HISS; or plain r²SCAN, whose gap is too narrow. The cell has 144 sites, on r²SCAN's lattice, with one mean-value k-point and smooth cutoffs centred on 510 eV (HSE06 and HISS) and 540 eV (DD-r²SCAN and r²SCAN). Each charge's start came from a search of many sites, shapes and spins in r²SCAN and HSE06, on an earlier build. HSE06 relaxed those starts. To find two states that a downhill path joins, one charge's structure is then given the other charge and relaxed. Each method relaxed both states at those spins, and followed each along the line through the minima, with closed shells kept unpolarised. Lower electronic states were searched for at both minima's structures, and not at the other points. The points take a looser SCF tolerance than the default, which moved a test's energy by under 0.2 meV. Where the carrier leaves its orbital on the defect, the difference of the two curves is extended as a straight line. Levels have Kumagai and Oba's correction (Phys. Rev. B 89, 195205), and count from that method's own band edges. The ions beyond the cell are added, as a second vibration that a point charge displaces, to the relaxation energies, Huang–Rhys factors, light, barriers and cross-sections. Cross-sections follow Alkauskas, Yan and Van de Walle (Phys. Rev. B 90, 075202), on each method's anharmonic curves. All take HSE06's electron–phonon coupling with the bands within 26 meV of the edge, uncorrected for the cell's charge, and a point charge's Sommerfeld factor at HSE06's harmonic mean mass. That analysis is by our own code. There is no spin–orbit coupling, dispersion term, vibrational entropy or narrowing of the gap by vibrations.", "lab_check": {"result": "This kind missed most of the marks that were set before it was compared with measurements. Only its levels passed. The figures are HSE06's, mostly for Si, Ge and GaN, and no gate oxide or silicon nitride was checked.", "levels": "Passed in HSE06 and DD-r²SCAN, and missed in the other two. 55 of 57 were found, and missed by 0.13 eV on average (10% of the gap), and by up to 0.67. DD-r²SCAN's missed by 0.13, HISS's by 0.18 and r²SCAN's by 0.28. Differences within a host missed by 0.14 eV, which is 90% of their mean size, though those over 0.2 eV had the right sign in 93% of pairs. The only three in oxides (Ga₂O₃ and ZnO) were all about 0.4 eV too shallow (34 to 71% of their depth). HSE06's gaps of GaN and AlN are 8% too narrow, and the other hybrids' 5 to 16% too wide. Oxides' gaps may be further off.", "relaxation_energies": "Missed. 20 were too large by 0.17 eV on average (53% of the measured mean), as an offset and not a factor, and the other hybrids' were larger still. In GaN about 0.07 eV of that comes from how the measured ones are defined. Changes within a host were good to 28%, and those over 0.1 eV had the right sign in 96% of pairs. Ten phonon energies were 37% too low, largely as they leave out the ions beyond the cell.", "light": "Missed. All 16 energies were too low, by 0.45 eV on average (17%; DD-r²SCAN's missed by 12% and HISS's by 11%) and by up to 1.3 in ZnO, though changes over 0.2 eV within a host all had the right sign. Ten widths in GaN were within 11% on average, but their order was unreliable.", "cross_sections": "Missed badly. 30 of 44 got a value. The 16 that release under three times their relaxation energy were off by a median factor of 10, and by up to 10⁵. The other 14 were off by a median factor of about 6,000, and by up to 10¹⁰ or more, nearly all too low, as were all 7 at attractive centres.", "barriers": "Missed. The cross-sections' own had a value for only 11, which missed by 0.02 eV on average, or as much as their size. Of the 16 classical barriers on the curves, 8 were under 0.1 eV, and the rest were 0.12 to 2.3 eV. So a high barrier or a small cross-section here doesn't show that the real capture is slow."}, "known_error": "A random sample, of 69 levels of 25 defects, was repeated in HSE06 in a cell about twice as large, at one k-point. In gaps over 2 eV the levels moved by 0.3% of the gap on average, the relaxation energies by 1.5% of their mean and the barriers by 5% of theirs. In narrower gaps those were 1.3%, 7% and 27%, the last mostly in a few cases. Cross-sections typically moved under twofold, but at worst by over 10⁵ (in Ge). By the later, fuller set of those repeats, about one in nine distances between the minima, and one in seven Huang–Rhys factors, moved by 10% or more. Searching 26 crossings in all coordinates changed their barriers by about 20% of their mean, and lowered 5 by over 0.1 eV. In a small cell, VASP's HSE06 repeated 172 sums of the two relaxation energies to 0.3% of their mean in the wider gaps, and to 0.5% in the narrower. In one more it ended in another electronic state, and was 55% higher. A barrier that rests on an extended curve is rough. Searching 61 defects again, with three times the random moves, found a lower state at 7 of their 183 stable charges (4%).", "definitions": "Q is the mass-weighted distance along the straight line from the higher charge's minimum (x = 0) to the lower's (x = 1). A charge's relaxation energy is its energy at the other's structure above its own minimum. Its phonon energy is from the cell's curvature along Q about that minimum, and its Huang–Rhys factor counts the phonons in its relaxation. A barrier on the curves is the least classical energy at which the two states meet, with the carrier at its band's edge. Tunnelling or a crossing off the line can make a real activation energy far lower, and a repulsive centre's field adds to it. Marcus's is (released − λ)²/4λ, for the mean relaxation energy λ, where the two are within twofold. A capture is inverted if it releases more than the final charge's relaxation energy. Light's energies are vertical ones, between the level and that band's edge. They're given where they lie in the gap and both charges keep the carrier on the defect, and don't show that it glows. A width is at half height, for a Gaussian. It takes one vibration along the line for all those in the cell, and so is narrower than they would give wherever soft and stiff ones both take part. A cross-section is for direct capture by many phonons alone, into one final structure, and is the coefficient over √(3kT/m), with the density-of-states mass. It leaves out capture through excited or hydrogen-like states, other vibrations, Auger capture and light, so a real one can be far larger. The carrier is taken to be in its band, though many oxides trap holes by themselves. A host's atom between the sites, with an empty site beside it, has sometimes just swung aside by about 1 Å, with its bonds whole. A small v is a vacancy.", "notes_with_values_in_HSE06_unless_they_name_another_method": ["In this host HSE06 traps a hole with no defect, about 0.11 eV from its band's edge. So a defect binds one only by as much as its level is deeper than that.", "Some of these results are doubtful; see the notes after them."], "band_gap_eV": {"HSE06": 5.72, "DD-r²SCAN": 6.58, "HISS": 6.58, "r²SCAN": 4.59}, "level_above_valence_band_eV": {"HSE06": 3.1, "DD-r²SCAN": 3.43, "HISS": 3.66, "r²SCAN": 2.22}, "distance_between_the_minima_u½Å": {"HSE06": 3.13, "DD-r²SCAN": 3.06, "HISS": 2.95, "r²SCAN": 3.25}, "longest_move_of_an_atom_Å": {"HSE06": 0.25, "DD-r²SCAN": 0.24, "HISS": 0.21, "r²SCAN": 0.28}, "part_of_each_relaxation_energy_from_ions_beyond_the_cell_eV": 0.28, "states": [{"charge": 1, "net_spin_μB": 0, "structure_in_HSE06": "One C lies between the sites, with 1 O at 1.31 Å, 1 In at 2.12 Å and 1 Hf at 2.31 Å. One In lies 0.30 Å from a 7-fold site of Hf, with 6 O at 2.04 to 2.62 Å and 1 C at 2.12 Å. A 3-fold site of O is empty, 1.01 Å from the C and 2.25 Å from the In. Those two atoms are 2.12 Å apart.", "relaxation_energy_eV": {"HSE06": 1.33, "DD-r²SCAN": 1.37, "HISS": 1.39, "r²SCAN": 1.27}, "phonon_energy_meV": {"HSE06": 29, "DD-r²SCAN": 31, "HISS": 33, "r²SCAN": 28}, "Huang_Rhys_factor": {"HSE06": 39.0, "DD-r²SCAN": 38.0, "HISS": 37.0, "r²SCAN": 39.0}}, {"charge": 0, "net_spin_μB": 1, "structure_in_HSE06": "One C lies between the sites, with 1 O at 1.45 Å, 1 In at 2.10 Å and 1 Hf at 2.24 Å. One In lies on a 7-fold site of Hf, with 6 O at 2.04 to 2.50 Å and 1 C at 2.10 Å. A 3-fold site of O is empty, 1.02 Å from the C and 2.18 Å from the In. Those two atoms are 2.10 Å apart.", "relaxation_energy_eV": {"HSE06": 1.27, "DD-r²SCAN": 1.32, "HISS": 1.35, "r²SCAN": 1.22}, "phonon_energy_meV": {"HSE06": 30, "DD-r²SCAN": 31, "HISS": 32, "r²SCAN": 28}, "Huang_Rhys_factor": {"HSE06": 37.0, "DD-r²SCAN": 37.0, "HISS": 37.0, "r²SCAN": 37.0}}], "electron_capture": {"reaction": "C_O–In_Hf(+1) + e⁻ → C_O–In_Hf(0)", "centre": "attractive", "energy_released_eV": {"HSE06": 2.62, "DD-r²SCAN": 3.15, "HISS": 2.91, "r²SCAN": 2.37}, "Marcus's_barrier_eV": {"HSE06": 0.34, "DD-r²SCAN": 0.61, "HISS": 0.43, "r²SCAN": 0.25}, "emitted_light_eV": {"HSE06": 1.35, "DD-r²SCAN": 1.83, "HISS": 1.56, "r²SCAN": 1.14}, "its_width_at_0_K_eV": {"HSE06": 0.52, "DD-r²SCAN": 0.54, "HISS": 0.56, "r²SCAN": 0.5}, "absorbed_light_that_frees_the_carrier_eV": {"HSE06": 3.95, "DD-r²SCAN": 4.52, "HISS": 4.3, "r²SCAN": 3.63}, "doubts_on_the_cross_section": "With the coupling at C_O–In_Hf(+1) instead, HSE06 gives 2.5e-18 cm². An attractive centre often captures much faster through its hydrogen-like states.", "direct_multiphonon_cross_section_at_300_K_cm²": {"HSE06": 3.3e-17, "DD-r²SCAN": 3.1e-20, "HISS": 3.9e-18, "r²SCAN": 3e-16}, "its_range_among_the_hybrids_in_decades": 3.0, "in_HSE06": {"coupling_eV_per_u½Å": 0.052, "coupling_taken_at": "C_O–In_Hf(0)", "Sommerfeld_factor_at_300_K": 10.0, "coefficient_at_300_K_cm³_per_s": 3.1e-10, "cross_section_cm²": {"150 K": 8e-18, "450 K": 1.4e-16}, "its_activation_energy_near_300_K_eV": 0.08}}, "hole_capture": {"reaction": "C_O–In_Hf(0) + h⁺ → C_O–In_Hf(+1)", "centre": "neutral", "energy_released_eV": {"HSE06": 3.1, "DD-r²SCAN": 3.43, "HISS": 3.66, "r²SCAN": 2.22}, "Marcus's_barrier_eV": {"HSE06": 0.62, "DD-r²SCAN": 0.8, "HISS": 0.96, "r²SCAN": 0.19}, "emitted_light_eV": {"HSE06": 1.77, "DD-r²SCAN": 2.06, "HISS": 2.28, "r²SCAN": 0.95}, "its_width_at_0_K_eV": {"HSE06": 0.55, "DD-r²SCAN": 0.56, "HISS": 0.57, "r²SCAN": 0.52}, "absorbed_light_that_frees_the_carrier_eV": {"HSE06": 4.37, "DD-r²SCAN": 4.75, "HISS": 5.02, "r²SCAN": 3.44}, "direct_multiphonon_cross_section_at_300_K_cm²": {"HSE06": 2.1e-21, "DD-r²SCAN": 3e-23, "HISS": 1.3e-24, "r²SCAN": 4.7e-17}, "its_range_among_the_hybrids_in_decades": 3.2, "in_HSE06": {"coupling_eV_per_u½Å": 0.014, "coupling_taken_at": "C_O–In_Hf(+1)", "Sommerfeld_factor_at_300_K": 1.0, "coefficient_at_300_K_cm³_per_s": 1.4e-14, "cross_section_cm²": {"150 K": 1.2e-22, "450 K": 2.9e-20}, "its_activation_energy_near_300_K_eV": 0.15}}, "agreement_between_methods": {"the_level_lies": {"in the gap's upper half": "HSE06, DD-r²SCAN and HISS", "in the gap's lower half": "r²SCAN"}, "the_lower_barrier_on_the_curves_is": {"the electron's": "HSE06, DD-r²SCAN and HISS", "the hole's": "r²SCAN"}, "the_electron's_capture_is": {"inverted": "HSE06, DD-r²SCAN, HISS and r²SCAN"}, "the_hole's_capture_is": {"inverted": "HSE06, DD-r²SCAN, HISS and r²SCAN"}, "range_of_λ_among_the_hybrids_as_percent_of_its_mean": 5}, "atoms_in_HSE06": {"orbital_that_takes_the_carrier": "By Löwdin's projections at x = 0.5 and one k-point, which can make like atoms differ, it has 64% on C1 (mostly p) and 9% on O1 (mostly p), and 1% on the half of the atoms that is furthest from the defect.", "bonds_and_near_distances_that_change_most_Å_from_+1_to_0": ["Hf3–O1 2.297 → 2.148", "O1–C1 1.309 → 1.446", "O1–In1 2.621 → 2.498", "O6–In1 2.303 → 2.415", "Hf4–O1 2.238 → 2.132", "O11–Hf4 2.107 → 2.189"], "columns": "atom | place at x = 0, in Å from the defect's middle | move to x = 1, in Å | moments at x = 0 and 1, in μB | Bader charges likewise", "nearest_atoms": ["C1 | 0.49 0.46 0.47 | -0.11 0.12 0.02 | 0.00 0.60 | 0.13 -0.44", "In1 | -0.90 -1.09 0.05 | 0.11 0.00 -0.02 | 0.00 0.04 | 1.84 1.79", "O1 | 0.42 0.36 1.78 | -0.10 -0.21 0.10 | 0.00 0.09 | -1.32 -1.27", "O2 | -1.51 -2.46 -1.33 | 0.01 0.01 0.00 | 0.00 0.00 | -1.37 -1.38", "O3 | -1.89 -2.47 1.39 | 0.01 0.01 -0.01 | 0.00 0.00 | -1.39 -1.39", "O4 | 1.03 -1.97 0.55 | -0.03 -0.15 0.05 | 0.00 0.02 | -1.33 -1.34", "Hf1 | 2.28 1.76 -0.18 | -0.09 -0.03 0.03 | 0.00 0.06 | 2.69 2.68", "Hf2 | -0.40 1.34 -2.52 | -0.01 -0.01 0.02 | 0.00 0.01 | 2.75 2.75", "O5 | -1.88 0.22 -1.54 | -0.04 0.01 -0.02 | 0.00 0.00 | -1.40 -1.41", "O6 | -2.31 0.26 1.27 | -0.06 0.01 -0.01 | 0.00 0.01 | -1.40 -1.40", "O7 | 1.35 2.29 -2.02 | -0.01 -0.02 0.00 | 0.00 0.00 | -1.38 -1.38", "O8 | 2.93 0.24 1.17 | -0.02 -0.01 0.02 | 0.00 0.02 | -1.38 -1.39", "O9 | 0.81 -0.21 -3.06 | 0.00 0.00 0.00 | 0.00 0.00 | -1.37 -1.38", "O10 | 0.95 3.17 0.51 | 0.07 0.16 -0.05 | 0.00 0.02 | -1.35 -1.35", "Hf3 | 1.83 -1.35 2.36 | -0.05 0.00 -0.01 | 0.00 0.02 | 2.75 2.76", "Hf4 | -1.27 1.36 2.85 | 0.06 -0.04 -0.07 | 0.00 0.04 | 2.77 2.77", "O11 | -2.28 2.81 4.00 | 0.02 0.01 -0.01 | 0.00 0.00 | -1.40 -1.41"]}, "curves_in_HSE06": {"columns": "x | Q in u½Å | the cell's energy in eV above its own minimum, of C_O–In_Hf(+1) | of C_O–In_Hf(0). Brackets mark a point that the curve leaves out, as one charge's electrons are changing their state there or before it, and a dash one that wasn't obtained.", "points": ["-1.66 | -5.19 | 2.624 | –", "-1.21 | -3.80 | 1.400 | (3.968)", "-0.78 | -2.44 | 0.590 | 2.835", "-0.37 | -1.15 | 0.134 | 1.776", "0.00 | 0.00 | 0.000 | 0.990", "0.25 | 0.78 | 0.065 | 0.569", "0.50 | 1.56 | 0.260 | 0.256", "0.75 | 2.35 | 0.588 | 0.065", "1.00 | 3.13 | 1.042 | 0.000", "1.37 | 4.28 | 1.921 | 0.139", "1.77 | 5.53 | 3.099 | 0.591", "2.19 | 6.85 | 4.518 | 1.384", "2.66 | 8.31 | (6.141) | 2.577"]}, "host_crystal": {"primitive_cell_Å": ["5.1136 0.0000 -0.0068", "0.0000 5.1816 0.0000", "-0.8647 0.0000 5.2237"], "supercell_matrix": [[-1, 2, -1], [1, 2, 1], [2, -1, -1]], "nearest_image_Å": 12.4, "means_over_directions_in_r²SCAN": {"optical_permittivity": 4.55, "static_permittivity": 17.6, "mean_longitudinal_optical_phonon_meV": 83}, "masses_of_one_band_and_valley_in_HSE06": {"electron": {"density_of_states": 1.6, "harmonic_mean": 1.3}, "hole": {"density_of_states": 3.1, "harmonic_mean": 2.7}}}, "notes_on_the_results": {"notes_with_values_in_HSE06_unless_they_name_another_method": ["In C_O–In_Hf(+1), C has left its site.", "C_O–In_Hf(+1) is never the lowest charge (a negative U), by at least 0.03 eV: +2 and 0 are equal at 3.13 eV from the valence band's edge.", "In the search for starts C_O–In_Hf(+1) had another spin within 0.1 eV, so its spin is undecided.", "In r²SCAN the search's lowest C_O–In_Hf(+1) had a net spin of 2 μB, but that method's values here are at HSE06's spin.", "At its own structure C_O–In_Hf(+1) has a lower electronic state than the one whose values are given: by 0.07 eV in DD-r²SCAN (net spin 0 μB), 0.02 eV in HISS (net spin 0 μB) and 0.05 eV in r²SCAN (net spin 0 μB).", "At the other charge's structure C_O–In_Hf(+1) has a lower electronic state than the one whose values are given: by 0.16 eV in HSE06 (net spin 2 μB), 0.33 eV in DD-r²SCAN (net spin 2 μB), 0.16 eV in HISS (net spin 0 μB) and 0.34 eV in r²SCAN (net spin 2 μB).", "In C_O–In_Hf(0), C has left its site."]}, "run_times": ["HSE06 relaxation and search for lower electronic states in our DFT code, 3 runs (144 atoms): 36 to 55 s each on one H100.", "HSE06 in our DFT code: both charges' relaxations, the points of both curves, and the searches for lower electronic states (144 atoms): 374 s on one H100.", "HSE06 relaxation of the perfect supercell, and band edges in the primitive cell, in our DFT code (144 atoms): 19 s on one H200.", "HSE06 electron–phonon couplings with the band edges in our DFT code (144 atoms): 173 s on one H100.", "DD-r²SCAN in our DFT code: both charges' relaxations, the points of both curves, and the searches for lower electronic states (144 atoms): 562 s on one H100.", "DD-r²SCAN relaxation of the perfect supercell, and band edges in the primitive cell, in our DFT code (144 atoms): 17 s on one H200.", "HISS in our DFT code: both charges' relaxations, the points of both curves, and the searches for lower electronic states (144 atoms): 636 s on one H100.", "HISS relaxation of the perfect supercell, and band edges in the primitive cell, in our DFT code (144 atoms): 49 s on one H200.", "r²SCAN in our DFT code: both charges' relaxations, the points of both curves, and the searches for lower electronic states (144 atoms): 2,987 s on 32 vCPUs (Intel Xeon 6975P-C).", "r²SCAN relaxation of the perfect supercell, and band edges in the primitive cell, in our DFT code (144 atoms): 20 s on 32 vCPUs (AMD EPYC)."]}